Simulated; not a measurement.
{"formula": "Fe6Ga5", "space_group": "C2/m", "property": "surface energy and work function", "of": {"face": "(1 1 0)", "terminations": ["FeGa, with Fe at 0.38 Å beneath it as cut", "Ga, with Fe at 0.12 Å beneath it as cut"]}, "method": {"name": "r²SCAN on a slab", "program": "dft", "known_error": "In our r²SCAN tests on four faces of Fe and Ni, work functions were 0.25 to 1.0 eV too low, and Fe's mean surface energy matched measurement; other magnets' are untested."}, "notes": ["Those differ slightly, which adds to the error of any difference between the runs, and can by itself fail a check.", "The slab was started in the crystal's magnetic order, and no other was tried at the face.", "The surface stress is rough: in our test on one face of a metal, it went from 0.8 to 1.9 N/m with the mesh and the thickness.", "The moments are sizes, for each element's outermost atoms, however deep those lie. Each is within a sphere whose radius is about 0.4 of its atom's shortest bond, so a change in that bond at the face changes the value by that alone.", "The slab's two sides differ, so its energy and stress are their means, and any pair of numbers is in the order of the terminations.", "The slab is bare and stoichiometric. A learned potential (PET-OMat) chose its cut and starting positions, from which r²SCAN relaxed it, with its middle held. A reconstruction may have been missed, and no other thickness was tried.", "The remaining notes are on the crystal's structure and ground state.", "r²SCAN puts the magnetic metals Cr, Fe and Co too low in energy beside many of their compounds, so one that has been made can seem unstable, most of all where that element is among its competing phases.", "r²SCAN can give a metal moments that are too large, or that the real one lacks, and can choose the wrong order."], "structure": {"cell": {"a": 10.052, "b": 7.88, "c": 7.648, "beta": 107.08}, "sites": [["Fe", "4e", 0.25, 0.25, 0], ["Fe", "4g", 0, 0.207, 0], ["Fe", "4i", 0.1082, 0, 0.8112], ["Fe", "4i", 0.3678, 0, 0.4944], ["Fe", "8j", 0.2236, 0.2753, 0.3298], ["Ga", "4i", 0.1183, 0, 0.4726], ["Ga", "4i", 0.1878, 0, 0.1613], ["Ga", "4i", 0.3745, 0, 0.9055], ["Ga", "8j", 0.0387, 0.3026, 0.7049]], "relaxed_in": "r²SCAN", "starting_structure": "a calculated one from the Materials Project", "slab": {"atoms": 44, "thickness_A": 12.2, "surface_cell": {"a": 6.39, "b": 7.65, "gamma": 103.4}}}, "values": {"mean_surface_energy_J_per_m2": 1.84, "work_function_eV": [4.23, 4.25], "mean_tensile_surface_stress_averaged_over_directions_N_per_m": 1.5, "outer_atoms_move_out_from_slab_middle_A": [{"Ga": -0.09, "Fe": -0.23}, {"Ga": -0.1}], "moment_within_spheres_of_topmost_atoms_μB": [{"Fe": 2.97}, {"Fe": 2.75}], "their_moment_within_spheres_in_the_crystal_μB": [{"Fe": 2.67}, {"Fe": 2.63}]}, "ground_state": {"method": "r²SCAN", "program": "dft", "energy_above_hull_meV_per_atom": 11, "magnetic_order": "ferromagnetic"}, "notes_on_the_results": {"notes": ["The cut breaks 35.8 Fe–Ga (2.47 to 3.04 Å), 16.8 Fe–Fe (2.54 to 2.89 Å) and 6.3 Ga–Ga (2.67 to 2.96 Å) bonds per nm², for the two new faces together.", "Another cut of this face gives 1.84 J/m², as the mean of its two sides.", "Another cut of this face gives 1.85 J/m²."]}, "run_times": {"this_property": ["The learned potential PET-OMat, first guess at the structure, which DFT may not use (22 atoms): 8 s on 4 vCPUs (AMD EPYC).", "The learned potential PET-OMat, screening and relaxations of candidate slabs, 4 runs (at most 96 atoms): from 1.9 min (1 face) to 5.4 min (12 faces) on 16 vCPUs, summing to 12 min.", "r²SCAN relaxation in a fixed cell, 6 runs (spin-polarised, cell with vacuum): from 3.1 min (44 atoms, 36 k-points, 6 steps) to 10 min (88 atoms, 18 k-points, 8 steps) on 16 vCPUs (AMD EPYC), summing to 36 min.", "r²SCAN single point, 9 runs (spin-polarised): from 1.8 min (22 atoms, 9×9×9 k-mesh) to 8.8 min (88 atoms, 40 k-points, cell with vacuum) on 16 vCPUs (AMD EPYC), summing to 46 min.", "r²SCAN single point, 3 runs (spin-polarised): from 7.0 min (44 atoms, 440 k-points) to 14 min (88 atoms, 40 k-points, cell with vacuum) on 32 vCPUs, summing to 29 min.", "r²SCAN relaxation in a fixed cell, unfinished (88 atoms, 20 k-points, spin-polarised, cell with vacuum): 5.1 h on 16 vCPUs (AMD EPYC).", "r²SCAN relaxation in a fixed cell (88 atoms, 15 k-points, spin-polarised, cell with vacuum, 5 steps): 4.8 h on 16 vCPUs (AMD EPYC).", "Together these used 199 vCPU-hours.", "These runs were for 8 cuts of its faces together."]}}